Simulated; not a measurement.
{"formula": "ScZrAl2", "space_group": "Cmmm", "property": "optical response and colour of a metal", "method": {"name": "r²SCAN", "program": "dft", "known_error": "In our tests on 21 metals, its reflectance near 633 nm missed the measured one by 4 percentage points in the median, but by 19 to 28 in copper, TiN and AuAl₂, and in an earlier test by 38 in VN."}, "notes": ["The spectrum is that of independent particles, without local fields or spin–orbit coupling. The free electrons' damping isn't calculated, but taken as 0.1 eV. The transitions between bands are smeared by 0.1 eV, and their lifetimes, which would smooth peaks and dips, are left out.", "A reflectance is a flat surface's at normal incidence, and the colour is that of its mirror reflection in daylight. They and ε are means over polarisations. The film is free-standing and has that mean ε, and the sunlight is AM1.5G. The sphere is far smaller than the wavelength, and a value for a range is a mean over photon energy.", "These are the figures of the magnetic order that is given, and can change much with that order. The plasma energy and colour can be far off if the moments are false.", "The lowest plasmon is taken as the first energy at which ε₁ rises through zero with an ε₂ under 2, or under 5 if that zero is sharp. The strongest peak of energy loss can lie far higher. Over 8 eV ε₁ often grazes zero, so the plasmon can be many eV wide, and another zero could have counted. Its energy hasn't been tested against measurement."], "caution": "The crystal's structure or ground state is in some doubt; see the notes after the results.", "structure": {"cell": {"a": 6.099, "b": 8.356, "c": 3.025}, "sites": [["Sc", "2a", 0, 0, 0], ["Zr", "2b", 0.5, 0, 0], ["Al", "4f", 0.25, 0.25, 0.5]], "relaxed_in": "r²SCAN", "starting_structure": "a calculated one from the Alexandria database"}, "values": {"unscreened_plasma_energy_of_free_electrons_eV": 3.9, "least_unscreened_plasma_energy_over_polarisations_eV": 3.76, "polarisation_of_plasmon_and_onset": "none, as they are those of the mean ε", "lowest_plasmon_eV": 15.27, "interband_onset_eV": null, "reflectance_percent": {"450 nm": 47, "550 nm": 51, "633 nm": 54, "650 nm": 54}, "permittivity_at_633_nm": {"ε1": -1.3, "ε2": 19}, "interband_ε2": {"0.5 eV": 44, "0.75 eV": 41, "1 eV": 30, "1.25 eV": 25, "1.5 eV": 22, "2 eV": 18, "3 eV": 13, "5 eV": 9.5}, "plasmonic_quality_−ε1/ε2_at_633_nm": 0.07, "colour_CIELAB": {"L*": 77, "a*": 2, "b*": 4, "C*": 4}, "sunlight_absorbed_by_an_opaque_piece_percent": 44, "daylight_through_a_10_nm_film_percent": 27, "width_of_hyperbolic_range_eV": 0.0, "absorption_of_a_small_sphere_in_water_um2_per_um3": {"400 to 700 nm": 17, "700 to 1350 nm": 5.8}, "mean_interband_ε2_from_800_to_2500_nm": 32}, "ground_state": {"method": "r²SCAN", "program": "dft", "energy_above_hull_meV_per_atom": 44, "magnetic_order": "antiferromagnetic"}, "notes_on_the_results": {"notes": ["The free electrons' plasma energy is 3.90 eV (4.1 along a, 3.8 along b and 3.9 along c). The mean ε₁ first rises through zero at 1.44 eV, but with an ε₂ of 23 that is too damped to count as a plasmon. The lowest zero that is sharp, or has little loss, is the plasmon at 15.27 eV.", "The mean ε₂ of the transitions between bands is already over 1 at 0.3 eV, the lowest energy that is looked at, so no onset is given. A clear window, in which it stays under 1 just above the plasmon, is looked for only where the plasmon lies under 5 eV.", "At 633 nm, depending on the polarisation, it reflects 52% along a, 54% along b and 55% along c, a contrast of 3 points.", "The absorption of a small sphere of it in water has no strong, clear peak between 0.5 and 5 eV, but rises to 51 μm² per μm³ by 5 eV. The sphere's plasmon needs ε₁ near −3.5 and a small ε₂.", "From 4.64 eV to 6.47 eV, ε₁ is negative for one polarisation and positive for another, and that is the widest of several such stretches. But to count as hyperbolic it has to be larger in size than ε₂ in both, and no such range is 0.05 eV wide. Within that stretch it comes nearest at 6.20 eV, where ε is −4.5 + 8.2i along a, 1.9 + 8.6i along b and −3.9 + 7.9i along c.", "The remaining notes are on the crystal's structure and ground state.", "DFT often gives a metal weak moments that the real one lacks, so this one's may not be real."]}, "run_times": {"this_property": ["r²SCAN single point with independent-particle optics (8 atoms, 1,344 k-points, 336-point k-mesh for the optics, 96 bands, k·p interpolation between the k-points, spin-polarised): 30 s on 16 vCPUs (AMD EPYC)."]}}